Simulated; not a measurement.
{"material": "amorphous In₀.₆Sr₀.₄O₁.₃ on 4H-SiC", "family": "amorphous insulators on GaN and silicon carbide", "design": {"channel": "4H-SiC", "host": "In", "guest": "Sr", "share": 0.4, "nitrogen": 0}, "what": "one cell of amorphous In₀.₆Sr₀.₄O₁.₃", "formula": "In30Sr20O65", "method": "Quenched from the melt with the learned potential PET-MAD, which also gave the vibrations, and relaxed with its cell in r²SCAN (our DFT code). The gap with vibrations is from one snapshot, so its difference from the gap at rest is noisy. A gap is at Γ. It passes over one filled level for every 20 anions, and up to as many empty ones that are spread over fewer than ten atoms. The optical permittivity is from r²SCAN in VASP.", "check_against_measurements": {"summary": "Barriers for holes were compared with 18 photoemission values from three groups, mostly of simple oxides on GaN. A change of insulator within one group's values was 0.63 eV off, against 1.03 eV for predicting no change, but among the metal oxides alone it was hardly better than predicting no change. Barriers for electrons failed the same check (1.6 eV off, no better than no change), and oxynitrides, the interface's own dipole and the other properties are unchecked.", "properties": {"barrier for holes": {"bar": "missed, with an error in a change of 0.63 eV, where 0.5 was allowed and predicting no change gives 1.03", "least_change_taken_as_resolved": "0.65 eV"}}, "failed": {"barrier for electrons": "an error in a change of 1.63 eV, against a bar of 0.50 and 1.60 for predicting no change"}}, "known_limit": "Against 12 measured cases on GaN and SiC, ten of this method's conduction edges were within about 0.8 eV, as often high as low. MgO's was about 3 eV too low, and that of an oxide of Al and Ti 1.5 eV too high. So a change in the barrier for electrons between insulators was no better than predicting none.", "caveats": ["By our own rule, a cell is partly crystallised if its cations' strongest Bragg peak is over half a perfect crystal's. Glassy ones have 0.15 to 0.4 of it, and some lie between.", "The hybrid's gaps of these glasses can miss those of real films by about 2 eV either way. Silica's is 9.9 eV against a measured 8.9 (Afanas'ev and Stesmans, 2000), and MgO's barriers on GaN are 2.3 eV for holes and 0.1 for electrons, against a measured 1.2 and 2.8 (Supardan and colleagues, 2019)."], "quench_ps": 14.1, "partly_crystallised": false, "density_g_cm3": 5.544, "optical_permittivity_zz": 3.767, "gap_ev": {"r2scan": 1.955, "hse06": 2.898, "dielectric_dependent_pbe0": 3.753, "dielectric_dependent_pbe0_with_vibrations": 3.57}, "cations": {"In": {"anions_around": 5.0, "median_bond_angstrom": 2.145}, "Sr": {"anions_around": 5.9, "median_bond_angstrom": 2.549}}, "largest_force_left_ev_angstrom": 0.044, "structure_from_learned_potential": {"lattice_angstrom": [[12.333, 0.0, 0.0], [0.0, 12.333, 0.0], [0.0, 0.0, 12.333]], "sites_fractional": [["O", 0.8727, 0.0775, 0.1811], ["Sr", 0.9418, 0.9024, 0.2591], ["Sr", 0.4322, 0.7372, 0.112], ["O", 0.7726, 0.5708, 0.6952], ["Sr", 0.2538, 0.6106, 0.2969], ["O", 0.19, 0.2562, 0.3458], ["Sr", 0.0155, 0.8533, 0.572], ["In", 0.7852, 0.0248, 0.5005], ["O", 0.4854, 0.0772, 0.3293], ["O", 0.8201, 0.4948, 0.945], ["O", 0.5959, 0.1589, 0.0407], ["O", 0.1051, 0.7683, 0.2895], ["O", 0.7773, 0.6263, 0.4799], ["O", 0.1625, 0.4639, 0.5851], ["O", 0.6035, 0.4617, 0.1038], ["Sr", 0.5699, 0.9556, 0.655], ["Sr", 0.5384, 0.2679, 0.8735], ["O", 0.6991, 0.9543, 0.0479], ["O", 0.8701, 0.7422, 0.9096], ["Sr", 0.5488, 0.2401, 0.4296], ["In", 0.4476, 0.7092, 0.5095], ["In", 0.1102, 0.3716, 0.4577], ["In", 0.1438, 0.343, 0.208], ["Sr", 0.9601, 0.6155, 0.3199], ["In", 0.7158, 0.1817, 0.6949], ["O", 0.1809, 0.9523, 0.4957], ["In", 0.0051, 0.8582, 0.9038], ["In", 0.5008, 0.785, 0.8677], ["In", 0.8625, 0.2316, 0.2353], ["Sr", 0.3288, 0.1442, 0.2344], ["O", 0.4076, 0.3967, 0.9599], ["O", 0.0796, 0.2377, 0.5665], ["O", 0.6032, 0.6943, 0.0008], ["O", 0.2443, 0.0609, 0.7112], ["O", 0.3988, 0.8929, 0.7545], ["In", 0.143, 0.569, 0.0456], ["O", 0.4293, 0.3108, 0.6955], ["O", 0.9298, 0.9739, 0.4388], ["O", 0.2357, 0.5796, 0.7492], ["Sr", 0.7774, 0.7843, 0.0696], ["O", 0.9316, 0.4355, 0.4948], ["In", 0.7877, 0.3806, 0.4082], ["O", 0.072, 0.4743, 0.9225], ["O", 0.6296, 0.438, 0.4391], ["In", 0.6199, 0.2956, 0.1431], ["O", 0.9612, 0.904, 0.7521], ["O", 0.9837, 0.8949, 0.0646], ["O", 0.8123, 0.4756, 0.2683], ["Sr", 0.0373, 0.0887, 0.7398], ["In", 0.2691, 0.3008, 0.9684], ["In", 0.2172, 0.8781, 0.3497], ["In", 0.6576, 0.5382, 0.5727], ["O", 0.183, 0.3058, 0.8173], ["O", 0.7512, 0.8685, 0.5724], ["O", 0.9798, 0.5798, 0.1066], ["In", 0.4182, 0.4464, 0.1253], ["O", 0.6325, 0.8654, 0.819], ["In", 0.8735, 0.4486, 0.1144], ["In", 0.7319, 0.7847, 0.4206], ["O", 0.0273, 0.6699, 0.5098], ["O", 0.7592, 0.2612, 0.8396], ["Sr", 0.4173, 0.5027, 0.7708], ["Sr", 0.6287, 0.5686, 0.2842], ["O", 0.5638, 0.7401, 0.3903], ["O", 0.8078, 0.7535, 0.2709], ["In", 0.1105, 0.4537, 0.7508], ["In", 0.2896, 0.9175, 0.6213], ["O", 0.9905, 0.3129, 0.144], ["O", 0.4607, 0.3045, 0.212], ["O", 0.1888, 0.7911, 0.6746], ["O", 0.2902, 0.6806, 0.4755], ["O", 0.0977, 0.7057, 0.9345], ["Sr", 0.6612, 0.0523, 0.2144], ["O", 0.3813, 0.6795, 0.8947], ["In", 0.5834, 0.0051, 0.9414], ["O", 0.1913, 0.8993, 0.9095], ["Sr", 0.7987, 0.116, 0.9823], ["O", 0.2395, 0.437, 0.1043], ["O", 0.7481, 0.3394, 0.6128], ["Sr", 0.964, 0.3087, 0.9232], ["O", 0.5185, 0.6148, 0.6257], ["O", 0.8971, 0.2439, 0.4015], ["O", 0.1573, 0.0045, 0.2475], ["Sr", 0.7874, 0.7789, 0.7427], ["O", 0.4325, 0.8816, 0.5263], ["In", 0.9136, 0.5737, 0.5907], ["O", 0.605, 0.0931, 0.7968], ["O", 0.3674, 0.8502, 0.2753], ["In", 0.9192, 0.2853, 0.5912], ["O", 0.1123, 0.4727, 0.3202], ["In", 0.3017, 0.2179, 0.7282], ["O", 0.6475, 0.1129, 0.5532], ["O", 0.4422, 0.9181, 0.9771], ["O", 0.8657, 0.1244, 0.6325], ["O", 0.9835, 0.1222, 0.9168], ["O", 0.7877, 0.2985, 0.0879], ["In", 0.4981, 0.9157, 0.3698], ["In", 0.3215, 0.9965, 0.8698], ["In", 0.2319, 0.7336, 0.8312], ["In", 0.7754, 0.4179, 0.7753], ["O", 0.6107, 0.4581, 0.8245], ["In", 0.6486, 0.5396, 0.9626], ["O", 0.6748, 0.9428, 0.373], ["O", 0.2529, 0.6719, 0.1109], ["Sr", 0.1676, 0.8385, 0.104], ["O", 0.4388, 0.5765, 0.2263], ["O", 0.2069, 0.2154, 0.0955], ["Sr", 0.0566, 0.0876, 0.0895], ["Sr", 0.0743, 0.109, 0.4168], ["In", 0.1757, 0.6351, 0.5933], ["O", 0.0037, 0.6003, 0.7316], ["O", 0.6941, 0.246, 0.2935], ["In", 0.9557, 0.6017, 0.8983], ["O", 0.9484, 0.3734, 0.7385], ["O", 0.3553, 0.1611, 0.8905]]}, "structure_after_r2scan": {"lattice_angstrom": [[12.19, 0.072, 0.066], [0.072, 12.505, -0.056], [0.066, -0.056, 12.256]], "sites_fractional": [["O", 0.8756, 0.0812, 0.1784], ["Sr", 0.9395, 0.9044, 0.2562], ["Sr", 0.4318, 0.7333, 0.1184], ["O", 0.7725, 0.5675, 0.6964], ["Sr", 0.2498, 0.6101, 0.3025], ["O", 0.1896, 0.2563, 0.3434], ["Sr", 0.0128, 0.8516, 0.567], ["In", 0.7838, 0.0226, 0.5013], ["O", 0.4849, 0.0808, 0.3358], ["O", 0.8191, 0.4945, 0.944], ["O", 0.5949, 0.1599, 0.045], ["O", 0.1033, 0.7719, 0.2905], ["O", 0.7761, 0.6301, 0.4818], ["O", 0.164, 0.466, 0.5812], ["O", 0.6026, 0.4616, 0.1043], ["Sr", 0.5693, 0.9562, 0.6607], ["Sr", 0.5416, 0.2666, 0.8753], ["O", 0.6992, 0.9561, 0.0532], ["O", 0.8696, 0.7413, 0.9077], ["Sr", 0.5451, 0.2429, 0.4449], ["In", 0.4486, 0.7133, 0.5095], ["In", 0.1104, 0.3714, 0.4559], ["In", 0.1437, 0.3427, 0.2058], ["Sr", 0.9568, 0.6156, 0.3184], ["In", 0.7183, 0.1801, 0.6959], ["O", 0.179, 0.9523, 0.4972], ["In", 0.0044, 0.8551, 0.9006], ["In", 0.4997, 0.7852, 0.8715], ["In", 0.8654, 0.2342, 0.2318], ["Sr", 0.3307, 0.1468, 0.2337], ["O", 0.4092, 0.3966, 0.9565], ["O", 0.0849, 0.2393, 0.5665], ["O", 0.6031, 0.6933, 0.0031], ["O", 0.2483, 0.0595, 0.7105], ["O", 0.3949, 0.8859, 0.757], ["In", 0.1431, 0.5678, 0.0454], ["O", 0.4356, 0.3019, 0.6844], ["O", 0.9303, 0.9746, 0.4368], ["O", 0.2388, 0.5804, 0.748], ["Sr", 0.7757, 0.7849, 0.07], ["O", 0.9304, 0.4336, 0.495], ["In", 0.7861, 0.3774, 0.4083], ["O", 0.0743, 0.4754, 0.9201], ["O", 0.6274, 0.4396, 0.4435], ["In", 0.6187, 0.2975, 0.1467], ["O", 0.957, 0.9026, 0.75], ["O", 0.9815, 0.8954, 0.0617], ["O", 0.8109, 0.475, 0.2697], ["Sr", 0.0387, 0.0813, 0.737], ["In", 0.2715, 0.3007, 0.9674], ["In", 0.2157, 0.8808, 0.3484], ["In", 0.6575, 0.5418, 0.5738], ["O", 0.1886, 0.3088, 0.8144], ["O", 0.7491, 0.8693, 0.5729], ["O", 0.9757, 0.58, 0.1036], ["In", 0.4168, 0.4479, 0.124], ["O", 0.6319, 0.8652, 0.8235], ["In", 0.8703, 0.4491, 0.1129], ["In", 0.7309, 0.7855, 0.4203], ["O", 0.0263, 0.6686, 0.5081], ["O", 0.7605, 0.2615, 0.8395], ["Sr", 0.418, 0.4982, 0.7673], ["Sr", 0.6269, 0.5673, 0.2869], ["O", 0.5638, 0.7421, 0.3871], ["O", 0.8098, 0.7536, 0.2709], ["In", 0.1136, 0.4538, 0.7481], ["In", 0.2875, 0.9141, 0.6221], ["O", 0.9901, 0.318, 0.139], ["O", 0.4561, 0.3071, 0.2094], ["O", 0.1848, 0.7913, 0.6762], ["O", 0.2894, 0.6862, 0.478], ["O", 0.0994, 0.7055, 0.9353], ["Sr", 0.6633, 0.0588, 0.2191], ["O", 0.3817, 0.6796, 0.899], ["In", 0.5814, 0.0055, 0.948], ["O", 0.1871, 0.9032, 0.9101], ["Sr", 0.7987, 0.1161, 0.9799], ["O", 0.2391, 0.4354, 0.1008], ["O", 0.7487, 0.3336, 0.612], ["Sr", 0.9699, 0.3086, 0.9216], ["O", 0.5167, 0.6192, 0.6274], ["O", 0.9041, 0.2459, 0.398], ["O", 0.1569, 0.0039, 0.2453], ["Sr", 0.7859, 0.7758, 0.7409], ["O", 0.4342, 0.8836, 0.528], ["In", 0.9146, 0.5718, 0.5897], ["O", 0.6125, 0.0905, 0.8033], ["O", 0.3694, 0.853, 0.2762], ["In", 0.9217, 0.2841, 0.5909], ["O", 0.1117, 0.4715, 0.3183], ["In", 0.3048, 0.2151, 0.7246], ["O", 0.6458, 0.1108, 0.557], ["O", 0.4384, 0.9198, 0.9794], ["O", 0.8693, 0.1234, 0.6294], ["O", 0.9848, 0.1241, 0.9136], ["O", 0.7859, 0.2994, 0.0875], ["In", 0.4981, 0.9197, 0.3707], ["In", 0.3197, 0.9969, 0.87], ["In", 0.2342, 0.7333, 0.8302], ["In", 0.7764, 0.416, 0.7744], ["O", 0.61, 0.456, 0.8239], ["In", 0.6461, 0.5393, 0.9624], ["O", 0.6762, 0.9427, 0.3721], ["O", 0.2511, 0.6682, 0.1154], ["Sr", 0.1663, 0.834, 0.1022], ["O", 0.4361, 0.5744, 0.2297], ["O", 0.2063, 0.2151, 0.0926], ["Sr", 0.0615, 0.0823, 0.0835], ["Sr", 0.0733, 0.1101, 0.4155], ["In", 0.1739, 0.6355, 0.5952], ["O", 0.0056, 0.5995, 0.7303], ["O", 0.6941, 0.2504, 0.2986], ["In", 0.9556, 0.6012, 0.8989], ["O", 0.9498, 0.3753, 0.7371], ["O", 0.3571, 0.16, 0.8876]]}, "run_times": ["r²SCAN and HSE06 on the channel's crystal in our DFT code (8 atoms): 8 s on 16 vCPUs (Intel Xeon).", "melt, quench and vibrations of the glass with PET-MAD, 6 runs (115 atoms): 1,625 to 1,977 s each on 4 vCPUs (AMD EPYC).", "r²SCAN relaxation of the glass in our DFT code, 6 runs (115 atoms): 126 to 589 s each on 16 vCPUs (AMD EPYC, Intel Xeon).", "levels of the glass in our DFT code, once with HSE06 and twice with dielectric-dependent PBE0, 6 runs (115 atoms): 417 to 945 s each on 16 vCPUs (AMD EPYC, Intel Xeon).", "melt and quench of the insulator on the channel with PET-MAD, 10 runs (279 atoms): 686 to 2,121 s each on 16 vCPUs (AMD EPYC, Intel Xeon).", "r²SCAN relaxation of the stack in our DFT code, 10 runs (375 atoms): 312 to 957 s each on 16 vCPUs (AMD EPYC, Intel Xeon)."]}